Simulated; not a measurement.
{"series": "Capture at the levels of N_i in β-Ga₂O₃", "what_changes": "the charge", "about": "These values are gathered from the members' own records, and the series may have further members that aren't given here. A pair of members is compared in the methods that have both. The methods disagree on it if two put it in opposite orders, each by more than any stated margin, and it's otherwise too close to tell if one is within that margin. Signs are counted likewise. A percentage is null where the mean size is within the margin. Agreement between methods doesn't show that they're right.", "quantities": [{"quantity": "the level above the valence band, in eV", "methods_and_checks": ["DFT, in supercells of 120 to 224 sites, with the screened hybrid HSE06, r²SCAN with 1/ε∞ of exact exchange (DD-r²SCAN), the middle-range hybrid HISS and plain r²SCAN. Each has its own band edges and its own curves, along the line between the two charges' minima. A small v is a vacancy. HSE06's levels passed their lab check, missing 55 measured ones, mostly in Si, Ge and GaN, by 0.13 eV on average (10% of the gap), while HISS's and r²SCAN's failed it. HSE06's differences within a host missed by 0.14 eV, nearly their own mean size, its only three in oxides were about 0.4 eV too shallow, and no gate oxide or silicon nitride was checked."], "members": [{"member": "(+4/+3)", "note": "Its own record has further notes. It's outside the gap in r²SCAN.", "HSE06": 0.45, "DD-r²SCAN": 1.16, "HISS": 1.11}, {"member": "(+1/0)", "note": "Its own record has further notes.", "HSE06": 2.13, "DD-r²SCAN": 2.85, "HISS": 2.69, "r²SCAN": 1.33}]}, {"quantity": "the mean of the two charges' relaxation energies, in eV", "methods_and_checks": ["DFT, in supercells of 120 to 224 sites, with the screened hybrid HSE06, r²SCAN with 1/ε∞ of exact exchange (DD-r²SCAN), the middle-range hybrid HISS and plain r²SCAN. Each has its own band edges and its own curves, along the line between the two charges' minima. A small v is a vacancy. These missed their lab check: 20 in HSE06, mostly in GaN, were too large by 0.17 eV on average (53% of their mean), as an offset and not a factor, though changes within a host were good to 28%."], "members": [{"member": "(+4/+3)", "note": "Its own record has further notes. HSE06's and r²SCAN's rest on an extended curve.", "HSE06": 1.88, "DD-r²SCAN": 2.01, "HISS": 2.06, "r²SCAN": 1.67}, {"member": "(+1/0)", "note": "Its own record has further notes.", "HSE06": 1.43, "DD-r²SCAN": 1.53, "HISS": 1.58, "r²SCAN": 1.23}], "agreement": {"margin": 0.03, "all methods": {"on_each_member's_sign": {"agree": 2, "disagree": 0}, "on_each_pair's_order": {"disagree": 0}}, "DD-r²SCAN against HSE06": {"on_each_member's_sign": {"agree": 2, "disagree": 0}, "on_each_pair's_order": {"disagree": 0}, "mean_difference": 0.115, "mean_absolute_difference_as_percent_of_the_mean_size": 6.9, "mean_absolute_difference_in_changes_between_members_as_percent_of_their_mean_size": 6.7}, "HISS against HSE06": {"on_each_member's_sign": {"agree": 2, "disagree": 0}, "on_each_pair's_order": {"disagree": 0}, "mean_difference": 0.165, "mean_absolute_difference_as_percent_of_the_mean_size": 10.0, "mean_absolute_difference_in_changes_between_members_as_percent_of_their_mean_size": 6.7}, "r²SCAN against HSE06": {"on_each_member's_sign": {"agree": 2, "disagree": 0}, "on_each_pair's_order": {"disagree": 0}, "mean_difference": -0.205, "mean_absolute_difference_as_percent_of_the_mean_size": 12.4, "mean_absolute_difference_in_changes_between_members_as_percent_of_their_mean_size": 2.2}}}, {"quantity": "the classical barrier to capturing an electron, in eV, where the level is in the gap and the curves give one under 2.5", "methods_and_checks": ["DFT, in supercells of 120 to 224 sites, with the screened hybrid HSE06, r²SCAN with 1/ε∞ of exact exchange (DD-r²SCAN), the middle-range hybrid HISS and plain r²SCAN. Each has its own band edges and its own curves, along the line between the two charges' minima. A small v is a vacancy. These missed their lab check: half of 16 in HSE06 were 0.12 to 2.3 eV where the measured activation energy is under 0.09, so a high one doesn't show that the real capture is slow."], "members": [{"member": "(+4/+3)", "note": "Its own record has further notes."}, {"member": "(+1/0)", "note": "Its own record has further notes. r²SCAN's rests on an extended curve.", "HSE06": 0.05, "r²SCAN": 0.02}]}, {"quantity": "the classical barrier to capturing a hole, in eV, where the level is in the gap and the curves give one under 2.5", "methods_and_checks": ["DFT, in supercells of 120 to 224 sites, with the screened hybrid HSE06, r²SCAN with 1/ε∞ of exact exchange (DD-r²SCAN), the middle-range hybrid HISS and plain r²SCAN. Each has its own band edges and its own curves, along the line between the two charges' minima. A small v is a vacancy. These missed their lab check: half of 16 in HSE06 were 0.12 to 2.3 eV where the measured activation energy is under 0.09, so a high one doesn't show that the real capture is slow."], "members": [{"member": "(+4/+3)", "note": "Its own record has further notes.", "DD-r²SCAN": 0.08}, {"member": "(+1/0)", "note": "Its own record has further notes. r²SCAN's rests on an extended curve.", "r²SCAN": 0.01}]}]}